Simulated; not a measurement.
{"formula": "Ba7Sr4Ca", "space_group": "C2/m", "property": "surface energy and work function", "of": {"face": "(1 0 -2)", "termination": "Ba7Sr4Ca, with Ba7Sr4Ca at 3.59 Å beneath it as cut"}, "method": {"name": "r²SCAN on a slab", "program": "dft"}, "notes": ["The cut breaks 6.9 Ba–Ba (4.36 to 5.04 Å), 5.9 Ba–Sr (4.23 to 4.39 Å), 2.0 Ba–Ca (4.21 to 4.27 Å) and 1.0 Sr–Sr (4.28 Å) bonds per nm², for the two new faces together.", "The slab is bare and stoichiometric. A learned potential (PET-OMat) chose its cut and starting positions, from which r²SCAN relaxed it."], "caution": "Some of these results are doubtful; see the notes after them.", "values": {"surface_energy_J_per_m2": null, "work_function_eV": null}, "structure": {"cell": {"a": 11.919, "b": 7.077, "c": 17.304, "beta": 92.98}, "sites": [["Ba", "2a", 0, 0, 0], ["Ba", "4i", 0.0037, 0, 0.2571], ["Ba", "4i", 0.335, 0, 0.4233], ["Ba", "4i", 0.3385, 0, 0.1674], ["Sr", "4i", 0.328, 0, 0.9166], ["Sr", "4i", 0.3292, 0, 0.6695], ["Ca", "2c", 0, 0, 0.5]], "relaxed_in": "r²SCAN", "starting_structure": "a calculated one from the Alexandria database", "slab": {"atoms": 96, "thickness_A": 14.3, "surface_cell": {"a": 7.08, "b": 57.44, "gamma": 90.0}}}, "ground_state": {"method": "r²SCAN", "program": "dft", "energy_above_hull_meV_per_atom": 11, "magnetic_order": "antiferromagnetic"}, "notes_on_the_results": {"notes": ["More than 3.5 Å below the face, neighbouring atoms move 1.1 Å against each other as the slab relaxes, so it may no longer be a piece of this crystal. So its figures are unreliable, and none is given as a value.", "The remaining notes are on the crystal's structure and ground state.", "The crystal's relaxation began in space group P-3m1 with 12 atoms in the primitive cell, and didn't keep that symmetry.", "DFT often gives a metal weak moments that the real one lacks, so this one's may not be real."], "on_the_method": {"known_error": "None applies, since it gives no value."}}, "run_times": {"this_property": ["The learned potential PET-OMat, first guess at the structure, which DFT may not use (24 atoms): 11 s on 4 vCPUs (AMD EPYC).", "The learned potential PET-OMat, screening and relaxations of candidate slabs, 4 runs: from 15 s (at most 140 atoms) to 5.4 min (at most 96 atoms, 16 faces) on 16 vCPUs, summing to 8.0 min.", "r²SCAN relaxation in a fixed cell, 4 runs (96 atoms, spin-polarised, cell with vacuum): from 11 min (4 k-points, 5 steps) to 50 min (6 k-points, 9 steps) on 32 vCPUs, summing to 2.1 h.", "r²SCAN single point, 3 runs (96 atoms, spin-polarised, cell with vacuum): from 10 min (10 k-points) to 20 min (8 k-points) on 32 vCPUs, summing to 48 min.", "r²SCAN single point, 2 runs (24 atoms, spin-polarised): 1.7 h (152 k-points) and 2.4 h (171 k-points) on 16 vCPUs (Intel Xeon).", "r²SCAN single point, unfinished (24 atoms, 190 k-points, spin-polarised): 5.0 h on 16 vCPUs (Intel Xeon).", "Together these used 241 vCPU-hours.", "These runs were for 3 cuts of its faces together."]}}